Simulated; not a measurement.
{"formula": "Sr2FeReO6", "space_group": "C2/m", "property": "electric field gradients and quadrupole couplings", "method": {"name": "r²SCAN+U (U = 2.5 eV on Fe)", "program": "dft", "known_error": "In our tests on 74 crystals, none a known magnet or with a U, 83 quadrupole couplings lay typically 10% from the measured ones, but small ones can be far off, and in four salts with nearly degenerate d orbitals Fe's Mössbauer splittings were mostly 1.6 to 3 times too large."}, "notes": ["The gradients are for atoms at rest. Vzz is the tensor's principal value of largest size. A coupling is the size of eQVzz/h, for the isotope's tabulated quadrupole moment Q (Stone, IAEA, INDC(NDS)-0833, 2021). A site's number counts its element's sites in the structure's order. The gradients are calculated with harder PAW data than usual, which can change the gradients at elements other than Re by about a tenth.", "Spin–orbit coupling is left out, which can move the gradients at and beside Re. In our tests it moved some heavy elements' by next to nothing, and Bi's in Bi₂Se₃ by over half.", "The gradients are those of the magnetic state, whose order, uneven filling of the orbitals or slight distortion can give a site a gradient or an asymmetry that the structure's symmetry forbids. Where it makes a site's atoms differ, the largest is given. An NQR line leaves out the hyperfine field of that order, which would split it.", "The remaining notes are on the crystal's structure and ground state.", "The magnetic orders were compared without spin–orbit coupling, which is strong on Re, and can change which is lowest.", "r²SCAN+U can choose the wrong magnetic order, or give one to a crystal that really has none.", "With a U, an order of the d orbitals can distort a crystal far more than it really does."], "caution": "Some of these results are doubtful; see the notes after them.", "values": {"sites": {"Sr": {"Vzz_1e21_V_per_m2": -3.96, "asymmetry": 0.45, "isotope": "87Sr", "quadrupole_coupling_size_MHz": 29.2, "highest_NQR_line_MHz": 4.78}, "Fe": {"Vzz_1e21_V_per_m2": 13.5, "asymmetry": 0.07}, "Re": {"Vzz_1e21_V_per_m2": -2.83, "asymmetry": 0.36, "Vzz_axis": "towards a neighbouring O", "isotope": "187Re", "quadrupole_coupling_size_MHz": 133, "highest_NQR_line_MHz": 38.8}, "O1": {"Vzz_1e21_V_per_m2": 3.33, "asymmetry": 0.37, "isotope": "17O", "quadrupole_coupling_size_MHz": 2.06, "highest_NQR_line_MHz": 0.602}, "O2": {"Vzz_1e21_V_per_m2": 4.27, "asymmetry": 0.17, "isotope": "17O", "quadrupole_coupling_size_MHz": 2.64, "highest_NQR_line_MHz": 0.788}, "O3": {"Vzz_1e21_V_per_m2": 2.56, "asymmetry": 0.25, "isotope": "17O", "quadrupole_coupling_size_MHz": 1.58, "highest_NQR_line_MHz": 0.469}}}, "structure": {"cell": {"a": 7.812, "b": 8.083, "c": 5.539, "beta": 134.62}, "sites": [["Sr", "4g", 0, 0.2487, 0], ["Fe", "2c", 0, 0, 0.5], ["Re", "2d", 0, 0.5, 0.5], ["O", "4h", 0, 0.2622, 0.5], ["O", "4i", 0.2148, 0, 0.4181], ["O", "4i", 0.3042, 0, 0.026]], "relaxed_in": "r²SCAN+U (U = 2.5 eV on Fe)", "starting_structure": "a calculated one from the Materials Project"}, "ground_state": {"method": "r²SCAN+U", "program": "dft", "energy_above_hull_meV_per_atom": 0, "magnetic_order": "ferrimagnetic"}, "notes_on_the_results": {"notes": ["By Löwdin's projections, Re's d orbitals hold 4.69 electrons, and dxy + dx²−y² − (dxz + dyz)/2 − dz² is −0.15, with z along the axis of Vzz. These counts move charge from anions to cations, so they compare only between sites with like neighbours, and to about 0.03 electron. A positive imbalance makes Vzz more positive, but uneven p orbitals, which aren't counted, often outweigh it.", "At Sr, Fe, O1, O2 and O3, a coarser mesh of k-points may change the gradient by up to a quarter, or by 0.04 × 10²¹ V/m² where it is small.", "The remaining notes are on the crystal's structure and ground state.", "The crystal's relaxation began in space group I4/m with 10 atoms in the primitive cell, and didn't keep that symmetry.", "The electrons with a U may settle in several states, and this is the lowest that a search found in this cell.", "The crystal comes out as a metal with its U, which suits insulators: a U favours moments, and an order of charges or orbitals that would open a gap can be missed."]}, "run_times": {"this_property": ["r²SCAN+U single point with electric field gradients, 2 runs (10 atoms, spin-polarised, 800 eV cutoff): 2.4 min (1,573 k-points) and 5.9 min (15×15×15 k-mesh) on 16 vCPUs (AMD EPYC).", "r²SCAN+U single point (10 atoms, 810 k-points, spin-polarised): 52 s on 16 vCPUs (AMD EPYC).", "Together these used 2.4 vCPU-hours."]}}